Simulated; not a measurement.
{"title": "Diffusion of Ag through OsAl, by Os vacancies", "series": ["Ag in intermetallic compounds, on a host atom's site", "Guests in OsAl, on the Os site"], "method": "Plane-wave PAW DFT in our DFT code, in a neutral periodic cell of the ideal crystal, of fixed size, at 0 K, with no zero-point energy or spin–orbit coupling. The learned potential PET-MAD-S 1.6 proposed starting structures, and gives none of the values. r²SCAN relaxed them with quicker settings: a 2×2×2 k-mesh, a smearing of 0.2 eV, coarser grids, larger cores for a host's late metals, and plane waves that fade out around 390 eV. r²SCAN's energies are single points at those structures, on a 5×5×5 mesh (interpolated from a coarser one) with that cutoff at 570 eV and a search for lower electronic and magnetic states, and are extrapolated from a smearing of 0.1 eV to none. PBEsol, RPBE and optB86b-vdW gave single points on the coarse mesh, with spin only where r²SCAN has moments and with those structures stretched to each one's own lattice, and take r²SCAN's correction for the mesh.", "search": "The potential found 6 forms and tried 38 paths between them. r²SCAN then made 7 relaxations, screened the saddles that could matter by single points, and made 2 climbing-image elastic bands, from bent starts. No saddle's vibrations were calculated. The search allows one vacancy, within 5.4 Å of the guest, and at most one host atom on a wrong site, so it leaves out clusters of vacancies. This is diffusion through the perfect lattice, while in a real film grain boundaries are often much faster.", "definitions": "The migration barrier is the highest saddle of the lowest path found on which the guest can travel without end, over the defect's lowest form. The pair has to travel as a whole, so the vacancy must also get round the guest, or leave it and come back. A binding energy is positive where the two attract. The activation energies are the highest saddle over the lone guest on its site, with and without the cost of making the vacancy, and hold at low temperature while few guests are paired. But where a vacancy costs less than the binding energy, most guests on these sites are paired in equilibrium, so the one with equilibrium vacancies counts from the pair, and equals the migration barrier. Clusters aren't allowed for. A guest that prefers another sort of site has to pay that difference too. A removed host atom goes to a reservoir at either of two limits. Each is where the host meets that pure element (hexagonal close-packed Os; face-centred cubic Al) or, if that comes first, where the other element's vacancies cost nothing. Each method has its own limits, which are named as in r²SCAN. These are outer bounds, which ignore antisites, the host's other compounds and any that the guest would form. A relaxation volume is by how much the defect would swell a free crystal, and directions are on the conventional cell's three axes.", "known_errors": "Against measurements, the main method's activation energies with equilibrium vacancies, taken at a pure element's chemical potential or midway between the two and not at these records' narrower limits, were 51% off on average (2.25 eV, and at worst 101% too high, for Mo in MoSi₂) for 10 cases in TiC, ZrC, NbC, NiAl, MoSi₂, TiSi₂, CoSi₂ and TiN, and 9 were too high. That misses our mark for the values. The other functionals erred alike. The cell's size and the search's limits explain a part. The rest, which wasn't tested, is probably that real samples are off stoichiometry, and diffuse by clusters of defects or along boundaries. So diffusion in a real film may be many decades faster. The barrier wasn't checked apart from the other terms. In tests, a final mesh 1.6 times as dense moved 9 barriers by 0.01 eV on average (0.4% of their size, and 0.03 eV at most), and 21 vacancies' formation energies by 0.03 eV on average (1.4% of their size, and 0.13 eV at most). Cells of twice the size moved 14 barriers by 0.09 eV on average (3.0% of their size, and 0.39 eV at most), and 12 vacancies' formation energies by 0.07 eV on average (2.3% of their size, and 0.29 eV at most). VASP in our DFT code's place moved 7 barriers by 0.01 eV on average (0.3% of their size, and 0.02 eV at most), and 4 vacancies' formation energies by 0.01 eV on average (0.3% of their size, and 0.02 eV at most). The search can miss a lower path or form. Of 53 routes that a test searched again, twice as hard and with other potentials, 4 ended with a saddle or a resting form over 0.1 eV lower, and 2 with one that much higher, by up to 23% of the barrier. Binding energies are less sure in proportion. The denser mesh moved 7 of them by 0.03 eV on average (9% of their size, and 0.06 eV at most), and the larger cells moved 10 by 0.04 eV (10%, and 0.14 eV at most).", "doubts": ["Some of these results are doubtful; see the notes after them."], "host": {"name": "OsAl", "structure": "CsCl type", "space_group": "Pm-3m (221)", "r²SCAN lattice constants, Å": [2.998, 2.998, 2.998], "r²SCAN bulk modulus, GPa": 253, "supercell": "108 sites, at least 12.72 Å from their images", "formation energy, eV per atom": {"r²SCAN": -0.44, "PBEsol": -0.35, "RPBE": -0.36, "optB86b-vdW": -0.37}, "r²SCAN mean Bader charges, e": {"Os": -2.29, "Al": 2.29}, "r²SCAN chemical potentials, in eV from the pure elements'": {"Os-rich": {"Os": 0.0, "Al": -0.89}, "Al-rich": {"Os": -0.89, "Al": 0.0}}}, "values": {"migration barrier, eV": {"r²SCAN": 3.1, "PBEsol": 3.17, "RPBE": 2.91, "optB86b-vdW": 2.97}, "vacancy's formation energy, eV": {"against pure Os": {"r²SCAN": 1.46, "PBEsol": 1.39, "RPBE": 1.25, "optB86b-vdW": 1.36}, "Os-rich": {"r²SCAN": 1.46, "PBEsol": 1.39, "RPBE": 1.25, "optB86b-vdW": 1.36}, "Al-rich": {"r²SCAN": 0.57, "PBEsol": 0.69, "RPBE": 0.53, "optB86b-vdW": 0.63}}, "activation energy with equilibrium vacancies, eV": {"Os-rich": {"r²SCAN": 4.26, "PBEsol": 4.31, "RPBE": 3.89, "optB86b-vdW": 4.08}, "Al-rich": {"r²SCAN": 3.38, "PBEsol": 3.6, "RPBE": 3.16, "optB86b-vdW": 3.34}}, "binding energy of the lowest pair, eV": {"r²SCAN": 0.29, "PBEsol": 0.26, "RPBE": 0.27, "optB86b-vdW": 0.25}, "activation energy at a fixed concentration of vacancies, eV": {"r²SCAN": 2.81, "PBEsol": 2.92, "RPBE": 2.63, "optB86b-vdW": 2.71}, "r²SCAN binding energy of a pair 5.19 Å apart, partly with the quicker settings, eV": 0.07, "the path's highest hop that moves the guest": {"in which": "the guest moves 3.01 Å", "its top over the lowest pair, eV": {"r²SCAN": 1.84, "PBEsol": 1.9, "RPBE": 1.65, "optB86b-vdW": 1.76}}, "directions": "That barrier is for travel in all three dimensions.", "agreement": "r²SCAN, PBEsol, RPBE and optB86b-vdW put the migration barrier from 2.91 to 3.17 eV, a spread of 8% of r²SCAN's value."}, "rates": {"about": "Each is log₁₀ of a rate in s⁻¹, as ν exp(−E/kT) with that functional's energy. ν is 2.9 THz, the frequency in a sine-shaped well of the limiting hop's r²SCAN height, length and mass. That leaves out the entropy and the number of equivalent hops, which can add two or more decades, and an error of 0.1 eV is 0.75 decades at 400 °C.", "one pair's passages over the highest saddle": {"100 °C": {"r²SCAN": -29.3, "PBEsol": -30.4, "RPBE": -26.8, "optB86b-vdW": -27.6}, "400 °C": {"r²SCAN": -10.7, "PBEsol": -11.3, "RPBE": -9.3, "optB86b-vdW": -9.7}, "800 °C": {"r²SCAN": -2.1, "PBEsol": -2.4, "RPBE": -1.2, "optB86b-vdW": -1.5}}}, "the lowest form, in r²SCAN": {"form": "The guest is on a site of Os, 0.01 Å from its centre. Empty site: Os (3.0 Å from the guest).", "guest's nearest atoms' distances, Å": {"Al": [2.68, 2.68, 2.68, 2.68, 2.7, 2.7, 2.7, 2.7], "Os": [2.96, 2.96, 2.96, 2.96, 3.02]}, "guest's Bader charge, e": -0.96, "guest's Bader volume, Å³": 19.6, "guest's moment, μB": 0.0, "relaxation volume, Å³": 2.3, "atoms around the guest (x y z from it, Å)": "Al 1.55 -1.55 -1.54; Al 1.55 1.55 -1.54; Al -1.55 1.55 -1.54; Al -1.55 -1.55 -1.54; Al 1.56 -1.56 1.56; Al -1.56 1.56 1.56; Al 1.56 1.56 1.56; Al -1.56 -1.56 1.56; Os -2.96 0.00 0.03; Os 0.00 2.96 0.03; Os 2.96 0.00 0.03; Os 0.00 -2.96 0.03; Os 0.00 0.00 -3.02"}, "the highest saddle, in r²SCAN": {"on a hop in which": "an atom of Os moves 3.04 Å", "that atom's nearest atoms' distances, Å": {"Al": [2.39, 2.39, 2.42, 2.42]}, "guest's nearest atoms' distances, Å": {"Al": [2.67, 2.67, 2.68, 2.68, 2.7, 2.7, 2.71, 2.71], "Os": [2.92, 2.96, 3.01, 3.02, 3.02, 3.34]}, "guest's Bader charge, e": -0.88, "guest's Bader volume, Å³": 18.7, "guest's moment, μB": 0.0, "relaxation volume, Å³": 5.9, "atoms around the guest (x y z from it, Å)": "Al 1.53 -1.73 1.34; Al 1.53 1.73 1.34; Al -1.53 1.55 1.56; Al -1.53 -1.55 1.56; Al 1.54 1.58 -1.56; Al 1.54 -1.58 -1.56; Al -1.59 -1.52 -1.57; Al -1.59 1.53 -1.57; Os 2.92 0.00 0.00; Os -2.96 0.00 0.03; Os 0.01 0.00 -3.01; Os -0.06 3.01 -0.05; Os -0.06 -3.02 -0.05; Os 1.42 0.00 3.03"}, "path": {"about": "Energies here are r²SCAN's with the quicker settings, over form A, which is the lowest with the final ones. These hops can be repeated without end, and each round advances the guest by 1.73 Å along [1 -1 1] on average.", "forms": {"A": {"energy, eV": 0.0, "form": "The guest is on a site of Os, 0.01 Å from its centre. Empty site: Os (3.0 Å from the guest)."}, "B": {"energy, eV": 0.27, "form": "The guest is on a site of Os, 0.01 Å from its centre. Empty site: Os (4.2 Å from the guest)."}}, "hops": [{"from": "A", "to": "B", "in which": "an atom of Os moves 3.04 Å", "top, eV": 3.16}, {"from": "B", "to": "A", "in which": "an atom of Os moves 3.04 Å", "top, eV": 3.16}, {"from": "A", "to": "A", "in which": "the guest moves 3.01 Å", "top, eV": 1.83}]}, "notes_on_the_results": {"doubts": ["A host atom's hop limits the path, and atoms can take wrong sites well under its top. Cycles with two host atoms on wrong sites weren't tried, so the barrier is an upper bound."]}, "run_times": ["r²SCAN relaxation of the perfect supercell, in our DFT code (108 atoms): 31 s on 16 vCPUs (AMD EPYC).", "r²SCAN single points at the full cutoff, on the fine mesh with a search for lower electronic states, and on the coarse mesh, in our DFT code, 6 runs (107 to 108 atoms): 37 to 53 s each on one H100.", "single points in PBEsol, RPBE, optB86b-vdW, in our DFT code, 4 runs (107 to 108 atoms): 16 to 31 s each on one H100.", "relaxations of a reference crystal or molecule in each functional, in our DFT code, 8 runs (1 to 2 atoms): 6 to 28 s each on 8 vCPUs (AMD EPYC, Intel Xeon).", "a search for forms and paths with the learned potential PET-MAD-S 1.6, which only proposes structures (107 atoms): 587 s on 8 vCPUs (AMD EPYC).", "a stretch of the search for the lowest path, which is many r²SCAN relaxations and elastic bands, in our DFT code (107 atoms): 62 s on one H100.", "a search for single sites' forms with the learned potential PET-MAD-S 1.6, which only proposes structures, 2 runs (107 to 108 atoms): 68 to 306 s each on 4 vCPUs (AMD EPYC, Intel Xeon).", "r²SCAN relaxations of one site, in our DFT code, 2 runs (107 to 108 atoms): 28 to 108 s each on 8 vCPUs (AMD EPYC, Intel Xeon Platinum 8259CL)."]}